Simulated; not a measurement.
{"material": "amorphous SiO₂/largely crystalline HfO₂ with an oxide layer of 50% Mo and 50% P", "family": "dipole layers between amorphous silica and largely crystalline hafnia", "design": {"dopant": "Mo", "codopant": "P", "share": 50}, "added_cations_1e14_per_cm2": {"Mo": 3.63, "P": 3.63}, "method": "Learned potentials made this structure. NEP89 quenched the two films, and PET-MAD relaxed them, and then, with every mass set to 25 u, melted the middle of the stack at 5000 K, held it at 3200 K for 4.5 ps, cooled it to 1400 K in 9 ps and then to 100 K, and relaxed it. r²SCAN at 500 eV (PAW, Γ point, dipole correction) then relaxed it for up to 12 steps, towards 0.12 eV/Å. Atoms tagged 0 stayed where the potentials put them, and those tagged 2 moved as one body. The undoped stacks' and crystalline oxides' values were calculated beforehand in the DFT code, with the same PAW files. A threshold shift is the vacuum step of a blank, which is the same stack with a layer of HfO₂, less this stack's. In trials with P alone, no chain of bonds joined the silica to the hafnia in 3 of 16 cells. The shift of such a cell is that of two separate faces with the oxide between them, and not of a bonded gate stack.", "check_against_measurements": "This method missed its check: for six elements, differences between mean shifts were 0.32 V off, where 0.25 was allowed and predicting no change gives 0.44. That supports a large change's direction, and not its size. The other quantities are unchecked. No measured shift was compared for Mo. No measured shift was compared for P.", "limits": "There is no silicon channel, gate metal or fixed charge, and the layer was put at the interface by hand. The potentials have no explicit long-range electrostatics. PET-MAD's energies favour large dipoles more than r²SCAN's do, so it probably exaggerates differences between layers. The slab's free faces can set its gap. The melt's height is fixed by an assumed volume for each oxide, which the added thickness mostly repeats.", "note": "This is one small glass. Its step scatters from glass to glass by 0.6 to 1.2 V, depending on the layer, so only the mean of many is a prediction. A state's shares are as the DFT code divides it among the atoms, and another division would give other shares.", "zero_of_the_shifts": "The blank only adds HfO₂ to HfO₂, which should shift nothing, yet its vacuum step lies 0.26 ± 0.05 V from that of the stack with no layer, for an unknown cause. So the zero of these shifts is unsure by about that much, and those from the blank were mostly more negative than the measured ones.", "threshold_shift_of_all_cells_V": {"mean": -0.335, "standard_error": 0.084, "cells": 124, "mean_from_the_stack_with_no_layer": -0.061}, "r2SCAN": {"vacuum_step_hafnia_less_silica_eV": -0.354, "slab_gap_eV": 0.99, "highest_filled_state_shares": {"Si": 0.0, "O": 0.94, "Hf": 0.05, "P": 0.01, "Mo": 0.0}, "lowest_empty_state_shares": {"Si": 0.03, "O": 0.39, "Hf": 0.0, "P": 0.0, "Mo": 0.58}, "threshold_shift_V": -1.172, "largest_force_left_eV_per_angstrom": 0.105, "dopants": {"Mo": {"effective_coordination_number": 4.18, "oxygen_bond_angstrom": 1.801, "share_of_its_oxygens_on_Si": 0.44, "share_of_its_oxygens_on_Hf": 0.22}, "P": {"effective_coordination_number": 3.91, "oxygen_bond_angstrom": 1.544, "share_of_its_oxygens_on_Si": 0.06, "share_of_its_oxygens_on_Hf": 0.69}}, "Si_O_Si_bridges": 43, "oxygens_on_one_Si": 10, "O_O_bonds": 0}, "structure_from_the_learned_potentials": {"cell_angstrom": [10.5, 10.5, 31.0], "elements": "Si Si O O Si O Si O Si Si O O O O O O Si O O Si O O Si O O O O O Si O O O O Si O O Si Si O O Si O Si Si O O Si Si O O O O O O Si O O O O O O O Si O O Si O Si Si O O Si O O O Hf Hf O Hf Hf O Hf Hf O O O O O O Hf O O O O O O O O O Hf Hf O O O Hf Hf O O O Hf O O O O Hf O Hf O O Hf Hf O Hf Hf Hf Hf O O O O O Hf O Hf O O O O O Hf O O O Hf P O O O O O O O Mo O O P O O P O O Mo O O O O Mo Mo O O O O O P", "tags": "101011110001111000100001101100000001100111100011101010011100011000010001112212221112122122111221222121121112122221211122121121211122221121211122111111111111111111111111111111", "positions_angstrom": [[0.186, 4.062, 11.87], [3.743, 7.962, 6.355], [0.176, 7.134, 12.843], [6.683, 7.696, 8.25], [9.454, 6.441, 12.043], [1.289, 7.878, 9.657], [6.564, 9.857, 12.077], [2.698, 5.6, 9.375], [7.82, 4.75, 7.408], [2.595, 2.684, 7.684], [5.491, 1.182, 6.521], [3.154, 3.203, 15.936], [5.94, 5.537, 12.712], [1.188, 1.554, 14.885], [6.059, 9.895, 10.541], [7.615, 5.301, 8.926], [2.109, 6.927, 8.664], [10.08, 1.79, 8.52], [6.262, 6.879, 10.627], [6.416, 6.373, 9.134], [4.412, 10.348, 8.483], [3.906, 3.559, 8.003], [4.159, 0.345, 6.947], [8.083, 10.438, 12.093], [6.105, 8.427, 12.689], [9.396, 4.462, 7.244], [2.314, 1.302, 12.487], [5.644, 0.392, 12.99], [6.806, 7.455, 6.638], [1.114, 6.364, 7.532], [6.284, 1.548, 9.018], [2.072, 2.208, 9.12], [2.573, 7.153, 5.502], [4.028, 4.717, 9.124], [5.128, 5.672, 8.471], [0.205, 3.569, 10.336], [10.172, 7.997, 9.73], [6.64, 1.864, 7.452], [7.368, 5.939, 6.382], [1.396, 5.093, 11.995], [0.87, 1.427, 13.321], [9.324, 4.842, 12.236], [9.674, 10.447, 11.684], [9.496, 8.738, 6.71], [3.752, 9.564, 6.055], [1.523, 3.654, 7.011], [2.519, 1.687, 15.759], [0.538, 2.13, 9.727], [4.502, 4.355, 10.671], [0.493, 5.216, 5.315], [8.102, 7.045, 12.633], [6.892, 3.44, 7.175], [0.223, 2.821, 12.896], [9.544, 8.254, 8.271], [1.056, 6.641, 5.94], [9.563, 6.683, 10.433], [9.831, 9.159, 10.773], [0.018, 1.069, 10.84], [3.296, 7.754, 7.919], [2.926, 1.389, 6.794], [8.011, 1.134, 7.055], [10.456, 0.112, 13.102], [4.628, 4.69, 12.264], [10.473, 7.84, 5.758], [5.292, 7.533, 6.022], [9.605, 1.288, 7.026], [10.063, 10.273, 6.645], [5.245, 0.512, 9.712], [0.107, 3.94, 6.307], [7.954, 8.522, 6.168], [10.096, 2.412, 5.918], [6.572, 6.942, 12.202], [2.982, 0.843, 20.156], [8.496, 8.001, 20.531], [2.022, 4.026, 23.868], [8.742, 0.525, 25.25], [6.58, 2.591, 20.327], [4.74, 7.531, 23.675], [3.495, 0.527, 25.26], [6.156, 2.277, 24.149], [2.424, 3.868, 20.308], [1.801, 5.746, 19.536], [2.084, 9.456, 19.755], [9.993, 4.029, 23.664], [0.353, 2.35, 22.034], [9.992, 0.528, 23.668], [4.791, 2.28, 25.626], [3.397, 9.055, 21.319], [4.741, 0.531, 23.672], [0.909, 5.777, 24.15], [0.83, 5.678, 21.847], [5.92, 7.655, 19.935], [8.004, 3.881, 20.832], [9.99, 7.528, 23.665], [2.021, 7.529, 23.87], [3.671, 9.174, 18.488], [10.039, 2.28, 25.624], [7.599, 9.278, 25.674], [7.598, 5.773, 25.679], [6.994, 9.54, 20.228], [6.156, 9.277, 24.152], [7.656, 0.892, 15.937], [6.043, 1.94, 22.081], [2.348, 2.277, 25.685], [10.188, 7.435, 21.554], [10.101, 0.6, 21.447], [3.747, 2.854, 18.348], [2.35, 9.278, 25.684], [0.466, 9.329, 21.969], [3.494, 7.527, 25.262], [7.271, 0.527, 23.858], [4.741, 4.035, 23.674], [2.021, 0.527, 23.872], [5.654, 0.624, 19.988], [0.908, 2.277, 24.153], [5.884, 9.31, 21.969], [7.434, 6.124, 20.579], [3.524, 5.35, 21.863], [10.04, 9.273, 25.624], [8.745, 7.524, 25.251], [9.92, 4.142, 21.511], [7.598, 2.275, 25.673], [4.433, 0.578, 21.591], [4.524, 7.318, 21.5], [0.907, 9.276, 24.153], [5.211, 6.381, 18.27], [7.271, 4.027, 23.859], [8.891, 5.895, 21.942], [10.301, 7.84, 15.901], [7.251, 2.09, 18.435], [7.268, 7.525, 23.866], [3.494, 4.027, 25.261], [10.04, 5.774, 25.621], [8.744, 4.024, 25.249], [4.584, 4.857, 17.094], [3.496, 2.568, 22.038], [4.791, 5.778, 25.636], [0.641, 0.415, 19.734], [2.348, 5.778, 25.681], [1.885, 2.101, 19.021], [5.473, 2.514, 16.573], [3.701, 6.467, 19.605], [4.793, 9.28, 25.63], [6.154, 5.775, 24.157], [4.294, 3.356, 17.028], [3.022, 8.959, 16.058], [1.718, 6.486, 17.622], [2.113, 1.181, 17.225], [1.998, 6.897, 14.828], [1.206, 4.05, 18.128], [1.168, 7.595, 20.114], [10.273, 2.852, 19.584], [2.004, 6.61, 13.084], [6.828, 5.486, 18.798], [4.983, 3.849, 20.476], [3.673, 3.907, 21.327], [4.695, 3.128, 12.913], [10.124, 5.263, 19.538], [10.171, 4.017, 18.506], [3.496, 5.405, 13.115], [8.264, 0.502, 20.832], [1.336, 7.895, 16.574], [4.95, 10.418, 16.7], [6.087, 6.074, 21.997], [1.098, 9.053, 17.885], [4.358, 1.232, 10.916], [4.137, 1.426, 12.822], [6.64, 0.889, 17.258], [3.678, 1.156, 14.612], [7.134, 9.898, 18.186], [5.14, 7.91, 16.955], [9.184, 3.986, 17.444], [2.752, 7.909, 12.313], [4.194, 9.134, 17.047]]}, "structure_after_r2SCAN": {"cell_angstrom": [10.5, 10.5, 31.0], "elements": "Si Si O O Si O Si O Si Si O O O O O O Si O O Si O O Si O O O O O Si O O O O Si O O Si Si O O Si O Si Si O O Si Si O O O O O O Si O O O O O O O Si O O Si O Si Si O O Si O O O Hf Hf O Hf Hf O Hf Hf O O O O O O Hf O O O O O O O O O Hf Hf O O O Hf Hf O O O Hf O O O O Hf O Hf O O Hf Hf O Hf Hf Hf Hf O O O O O Hf O Hf O O O O O Hf O O O Hf P O O O O O O O Mo O O P O O P O O Mo O O O O Mo Mo O O O O O P", "tags": "101011110001111000100001101100000001100111100011101010011100011000010001112212221112122122111221222121121112122221211122121121211122221121211122111111111111111111111111111111", "positions_angstrom": [[0.201, 3.861, 12.012], [3.743, 7.962, 6.355], [0.334, 6.96, 12.742], [6.683, 7.696, 8.25], [9.574, 6.322, 11.962], [1.312, 7.931, 9.613], [6.722, 9.834, 12.05], [2.694, 5.597, 9.386], [7.82, 4.75, 7.408], [2.595, 2.684, 7.684], [5.491, 1.182, 6.521], [3.673, 3.051, 15.861], [6.112, 5.481, 12.654], [1.465, 1.552, 14.92], [6.211, 9.882, 10.504], [7.615, 5.301, 8.926], [2.109, 6.927, 8.664], [10.08, 1.79, 8.52], [6.271, 6.894, 10.618], [6.416, 6.373, 9.134], [4.412, 10.348, 8.483], [3.906, 3.559, 8.003], [4.159, 0.345, 6.947], [8.234, 10.426, 12.127], [6.256, 8.41, 12.681], [9.396, 4.462, 7.244], [2.423, 1.411, 12.507], [5.794, 0.391, 12.905], [6.806, 7.455, 6.638], [1.114, 6.364, 7.532], [6.284, 1.548, 9.018], [2.072, 2.208, 9.12], [2.573, 7.153, 5.502], [4.028, 4.717, 9.124], [5.128, 5.672, 8.471], [0.212, 3.418, 10.458], [10.196, 7.939, 9.715], [6.64, 1.864, 7.452], [7.368, 5.939, 6.382], [1.506, 4.735, 12.276], [1.006, 1.336, 13.397], [9.38, 4.749, 12.246], [9.825, 10.328, 11.723], [9.496, 8.738, 6.71], [3.752, 9.564, 6.055], [1.523, 3.654, 7.011], [2.871, 1.612, 15.714], [0.562, 2.04, 9.743], [4.559, 4.334, 10.646], [0.493, 5.216, 5.315], [8.244, 7.021, 12.493], [6.892, 3.44, 7.175], [0.085, 2.571, 12.971], [9.544, 8.254, 8.271], [1.056, 6.641, 5.94], [9.709, 6.534, 10.343], [9.813, 8.992, 10.853], [0.152, 0.86, 10.767], [3.296, 7.754, 7.919], [2.926, 1.389, 6.794], [8.011, 1.134, 7.055], [10.705, -0.048, 13.098], [4.792, 4.626, 12.239], [10.473, 7.84, 5.758], [5.292, 7.533, 6.022], [9.605, 1.288, 7.026], [10.063, 10.273, 6.645], [5.304, 0.452, 9.702], [0.107, 3.94, 6.307], [7.954, 8.522, 6.168], [10.096, 2.412, 5.918], [6.689, 6.921, 12.169], [3.719, 0.694, 20.082], [9.26, 7.876, 20.377], [2.831, 3.881, 23.716], [9.55, 0.38, 25.098], [7.376, 2.418, 20.163], [5.549, 7.386, 23.523], [4.304, 0.382, 25.108], [6.964, 2.132, 23.998], [3.217, 3.732, 20.175], [2.549, 5.611, 19.405], [2.801, 9.327, 19.734], [10.801, 3.884, 23.512], [1.115, 2.197, 21.872], [10.8, 0.383, 23.516], [5.6, 2.136, 25.474], [4.191, 8.898, 21.22], [5.549, 0.386, 23.52], [1.717, 5.632, 23.998], [1.596, 5.52, 21.674], [6.669, 7.496, 19.754], [8.765, 3.743, 20.671], [10.798, 7.383, 23.513], [2.83, 7.384, 23.718], [4.352, 9.056, 18.398], [10.848, 2.135, 25.472], [8.408, 9.133, 25.522], [8.407, 5.628, 25.527], [7.747, 9.391, 20.038], [6.964, 9.132, 24.0], [8.278, 0.722, 15.723], [6.838, 1.801, 21.922], [3.157, 2.132, 25.534], [10.938, 7.291, 21.411], [10.809, 0.46, 21.34], [4.468, 2.555, 18.197], [3.158, 9.133, 25.533], [1.254, 9.195, 21.801], [4.302, 7.382, 25.11], [8.079, 0.382, 23.706], [5.55, 3.89, 23.522], [2.829, 0.382, 23.72], [6.4, 0.467, 19.841], [1.717, 2.132, 24.002], [6.696, 9.165, 21.804], [8.214, 5.98, 20.394], [4.334, 5.208, 21.717], [10.849, 9.128, 25.472], [9.553, 7.379, 25.099], [10.672, 3.999, 21.372], [8.406, 2.13, 25.521], [5.219, 0.427, 21.458], [5.314, 7.159, 21.354], [1.716, 9.132, 24.001], [5.935, 6.19, 18.104], [8.08, 3.882, 23.708], [9.654, 5.756, 21.792], [10.797, 7.896, 15.983], [7.862, 1.976, 18.192], [8.076, 7.38, 23.714], [4.302, 3.882, 25.109], [10.848, 5.63, 25.469], [9.552, 3.88, 25.097], [5.206, 4.639, 17.0], [4.297, 2.435, 21.9], [5.599, 5.633, 25.484], [1.376, 0.313, 19.672], [3.156, 5.633, 25.529], [2.583, 1.964, 18.988], [6.056, 2.33, 16.291], [4.441, 6.311, 19.433], [5.601, 9.135, 25.479], [6.962, 5.63, 24.006], [4.909, 3.137, 16.87], [3.607, 8.806, 15.998], [2.294, 6.392, 17.501], [2.592, 1.056, 17.174], [2.308, 6.993, 14.665], [1.974, 3.927, 18.022], [1.926, 7.438, 20.003], [11.007, 2.743, 19.445], [2.159, 6.458, 13.005], [7.577, 5.339, 18.617], [5.772, 3.694, 20.304], [4.477, 3.763, 21.176], [4.916, 3.059, 12.854], [10.841, 5.147, 19.381], [10.931, 3.903, 18.356], [3.674, 5.291, 13.128], [8.993, 0.403, 20.621], [1.879, 7.856, 16.552], [5.575, 10.247, 16.539], [6.89, 5.945, 21.832], [1.75, 8.967, 17.905], [4.383, 1.123, 10.889], [4.271, 1.394, 12.769], [7.27, 0.731, 17.053], [3.894, 0.971, 14.524], [7.806, 9.758, 17.986], [5.741, 7.742, 16.818], [9.984, 3.843, 17.262], [2.885, 7.595, 11.987], [4.817, 8.981, 16.942]]}, "run_times": ["melt and quench of 2 cells with the learned potential PET-MAD, 64 runs (174 atoms): 2,265 to 5,448 s each on 4 vCPUs (AMD EPYC, Intel Xeon).", "r²SCAN relaxation, 127 runs (174 atoms): 117 to 1,138 s each on 16 vCPUs (AMD EPYC, Intel Xeon).", "HSE06 single point, 4 runs (174 atoms): 547 to 857 s each on 16 vCPUs (AMD EPYC)."]}